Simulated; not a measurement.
{"formula": "Ti2Se", "space_group": "C2/m", "property": "band gap", "method": {"name": "HSE06, without phonons or spin–orbit coupling", "program": "dft", "known_error": "In our tests HSE06 left no gap in two magnets that are measured to have one of about 1 eV or more."}, "notes": ["The calculation keeps the crystal's symmetry, so it could miss a gap that needs orbitals or charges to order, or atoms to pair.", "The remaining notes are on the crystal's structure and ground state.", "r²SCAN can give a metal moments that are too large, or that the real one lacks, and can choose the wrong order."], "caution": "The crystal's structure or ground state is in some doubt; see the notes after the results.", "values": {"band_gap_eV": 0.0, "sizes_of_the_largest_moments_within_atomic_spheres_μB": {"Ti": 0.98}}, "structure": {"cell": {"a": 13.922, "b": 3.445, "c": 9.168, "beta": 90.38}, "sites": [["Ti", "4i", 0.0812, 0, 0.4128], ["Ti", "4i", 0.2101, 0, 0.1226], ["Ti", "4i", 0.2632, 0, 0.6159], ["Ti", "4i", 0.404, 0, 0.3471], ["Se", "4i", 0.1519, 0, 0.8558], ["Se", "4i", 0.421, 0, 0.7987]], "relaxed_in": "r²SCAN", "starting_structure": "a calculated one from the Alexandria database"}, "ground_state": {"method": "r²SCAN", "program": "dft", "energy_above_hull_meV_per_atom": 31, "band_gap_eV": 0.0, "magnetic_order": "antiferromagnetic", "kind_of_order_is_decided_in_this_method": false}, "notes_on_the_results": {"notes": ["The remaining notes are on the crystal's structure and ground state.", "The crystal lies 31 meV per atom above another structure of this formula, a measured one (COD 8103791) in space group Pnnm.", "The magnetic order is undecided, since the lowest states are too close to rank with confidence.", "In its magnetic order, a distortion strains the crystal by up to 0.3% and shifts atoms by up to 0.02 Å, which is averaged out in the structure that is given."]}, "run_times": {"this_property": ["HSE06 single point with band energies (24 atoms, 40 k-points, bands at 12 k-points, spin-polarised): 1.8 min on 32 vCPUs (AMD EPYC).", "PBEsol+U single point, 4 runs (24 atoms, 8 k-points, spin-polarised): 14 to 37 s each on 4 vCPUs (AMD EPYC), summing to 1.9 min.", "PBEsol+U search for the lowest filling of the orbitals (24 atoms, 8 k-points, spin-polarised, light settings): 5.0 min on 4 vCPUs (AMD EPYC).", "PBEsol+U single point, 4 runs (24 atoms, 8 k-points, spin-polarised): 50 to 79 s each on 4 vCPUs (AMD EPYC), summing to 4.2 min.", "HSE06 single point (24 atoms, 40 k-points, spin-polarised): 91 s on 32 vCPUs (AMD EPYC).", "Together these used 2.5 vCPU-hours."]}}